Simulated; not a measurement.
{"formula": "Ti6Co16Si7", "space_group": "Fm-3m", "property": "electric field gradients and quadrupole couplings", "method": {"name": "r²SCAN", "program": "dft", "known_error": "In our tests on 74 crystals, none a known magnet or with a U, 83 quadrupole couplings lay typically 10% from the measured ones, but small ones can be far off, and in four salts with nearly degenerate d orbitals Fe's Mössbauer splittings were mostly 1.6 to 3 times too large."}, "notes": ["The gradients are for atoms at rest. Vzz is the tensor's principal value of largest size. A coupling is the size of eQVzz/h, for the isotope's tabulated quadrupole moment Q (Stone, IAEA, INDC(NDS)-0833, 2021). A site's number counts its element's sites in the structure's order.", "The gradients are those of the magnetic state, whose order, uneven filling of the orbitals or slight distortion can give a site a gradient or an asymmetry that the structure's symmetry forbids. Where it makes a site's atoms differ, the largest is given. An NQR line leaves out the hyperfine field of that order, which would split it.", "The remaining notes are on the crystal's structure and ground state.", "r²SCAN puts the magnetic metals Cr, Fe and Co too low in energy beside many of their compounds, so one that has been made can seem unstable, most of all where that element is among its competing phases.", "r²SCAN can give a metal moments that are too large, or that the real one lacks, and can choose the wrong order."], "structure": {"cell": {"a": 11.077}, "sites": [["Ti", "24e", 0.2938, 0, 0], ["Co", "32f", 0.1188, 0.1188, 0.1188], ["Co", "32f", 0.3292, 0.3292, 0.3292], ["Si", "4a", 0, 0, 0], ["Si", "24d", 0, 0.25, 0.25]], "relaxed_in": "r²SCAN", "starting_structure": "a calculated one from the Materials Project"}, "values": {"sites": {"Ti": {"Vzz_1e21_V_per_m2": 2.04, "asymmetry": 0.0, "isotope": "49Ti", "quadrupole_coupling_size_MHz": 12.2, "highest_NQR_line_MHz": 2.61}, "Co1": {"Vzz_1e21_V_per_m2": -0.21, "asymmetry": 0.0, "Vzz_axis": "along ⟨111⟩ (towards a neighbouring Si)", "isotope": "59Co", "quadrupole_coupling_size_MHz": 2.12, "highest_NQR_line_MHz": 0.454}, "Co2": {"Vzz_1e21_V_per_m2": 2.6, "asymmetry": 0.0, "Vzz_axis": "along ⟨111⟩", "isotope": "59Co", "quadrupole_coupling_size_MHz": 26.4, "highest_NQR_line_MHz": 5.66}, "Si1": {"Vzz_1e21_V_per_m2": 0.0}, "Si2": {"Vzz_1e21_V_per_m2": -3.02, "asymmetry": 0.44}}}, "ground_state": {"method": "r²SCAN", "program": "dft", "energy_above_hull_meV_per_atom": 69, "magnetic_order": "antiferromagnetic"}, "notes_on_the_results": {"notes": ["By Löwdin's projections, Co1's d orbitals hold 7.95 electrons, and dxy + dx²−y² − (dxz + dyz)/2 − dz² is +0.05, with z along the axis of Vzz; Co2's d orbitals hold 7.93 electrons, and dxy + dx²−y² − (dxz + dyz)/2 − dz² is −0.01, with z along the axis of Vzz. These counts move charge from anions to cations, so they compare only between sites with like neighbours, and to about 0.03 electron. A positive imbalance makes Vzz more positive, but uneven p orbitals, which aren't counted, often outweigh it.", "At Ti and Si2, a coarser mesh of k-points may change the gradient by up to a quarter, or by 0.04 × 10²¹ V/m² where it is small."]}, "run_times": {"this_property": ["r²SCAN single point with electric field gradients, 2 runs (29 atoms, spin-polarised): 97 s (6×6×6 k-mesh) and 1.8 min (7×7×7 k-mesh) on 16 vCPUs (AMD EPYC).", "r²SCAN single point (29 atoms, 7×7×7 k-mesh, spin-polarised): 98 s on 16 vCPUs (AMD EPYC).", "Together these used 81 vCPU-minutes."]}}